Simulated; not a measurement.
{"conductor": "Ru (hcp)", "space_group": "P6_3/mmc (194)", "shape": "a free-standing (0001) film", "atoms_in_the_bare_cut's_repeat": "Ru5", "cover_on_the_upper_face": "Cl", "nominal_thickness_nm_at_r²SCAN's_lattice": 1.07, "series": ["The (0001) films of Ru (hcp), with Cl on the upper face", "Covers on the 1.07 nm (0001) film of Ru (hcp)"], "about": "The ballistic conductance counts the channels that are open along the current, with the atoms at rest. It's the most that this perfect periodic structure could pass, with ideal contacts, and isn't a resistivity: a real line conducts far less once it's longer than a mean free path, and roughness can scatter its surface's states most.", "method": "Plane-wave PAW DFT in VASP, in r²SCAN, PBEsol and RPBE, at 450 eV, with the datasets Cl and Ru_pv, about 13 Å of vacuum and no dipole correction. The structure is r²SCAN's, and in PBEsol and RPBE it's scaled evenly to that method's own bulk volume, without being relaxed again. The self-consistent run, which gives the work function, has a Gaussian smearing of 0.06 eV, and k-points that span 60 Å or more. In its fixed potential we took the bands and their slopes at 1482 k-points in r²SCAN, on a mesh that is 3 times as fine near the Fermi level. Our own script then continued each level linearly across its cell of that mesh, found the chemical potential at 300 K, and averaged the number of open channels over the electrons' energies. The bulk's values are calculated likewise, along the same direction. The nominal thickness is that of a layer that holds the conductor's atoms at the bulk's mean volume for an atom. The adsorption energy is over the bare film and half of a molecule of Cl2, at 0 K and with no zero-point energy, so a negative one binds. 1 fΩ m² is 10⁻¹⁵ Ω m², and one quantum is 77.5 µS.", "structure_found_by": "It's a flat cut through the crystal. It keeps r²SCAN's bulk lattice along its plane, in the shortest repeat. PBEsol relaxed all its atoms, both as cut and from a shaken start with no symmetry. The shaken one ended no lower, to within 4 meV, so r²SCAN then relaxed the other. Longer repeats and other packings weren't searched, so it needn't be the lowest form, and a real film might reconstruct or break up. One Cl atom in each 2 of those repeats was then set on the upper face at 6 places in turn, and the whole film was shaken and relaxed in PBEsol. Those ended up to 0.09 eV apart, and r²SCAN relaxed the lowest, in any symmetry that it nearly had and that cost it no energy. It did the same for the next that was over 0.02 eV higher, and this is the lower of the two. Other coverages, other orders and starts beneath the face weren't tried. The cover has one atom in every 2 repeats of the bare film, or 7.9 per nm². It's perfectly ordered, so it changes the bands but scatters nothing. Its atoms lie 2.7 Å apart, in rows that are 4.7 Å apart and run at 60° to [11-20] and 30° to [1-100]. r²SCAN's relaxation has 0.1 eV of smearing, and k-points that span 40 Å or more. With those it also tried a start with parallel moments and one with mixed signs. No moment of 0.1 μB stayed that lowers the cell by 3 meV, so the final runs start with no spin.", "tests": "Our sums gave free electrons' exact conductance within 1% in one, two and three dimensions, but they can miscount at a node or a small gap, usually upwards, unless the mesh there is very fine. Several metals' bulk conductances are within about 1% of those that a second code, our DFT code, gave by another method, and CoSi's and CuAl2's within 3%. A finer mesh moved most tested bulks' by at most about 1%. In seven films, of Cu, Ru, Mo, NiAl, MoP, CoSi and NbAs, a cutoff of 600 eV, 5 Å more vacuum, denser k-points or a finer mesh for the bands moved r²SCAN's conductance by at most 1.1%, its excess energy by 0.4% and its work function by 0.03 eV (0.7%). ", "lab_check": "The conductance hasn't been checked against measurements. The work functions missed our check, on 24 clean faces of ten elements, in films of 1.5 nm or more, against Derry, Kern and Worth's recommended values (as arXiv:1902.07811 quotes them). On average r²SCAN's were 0.28 eV (5.9%) off, PBEsol's 0.20 eV (4.2%) and RPBE's 0.41 eV (8.7%), mostly too low, where our mark was 5%. Their changes between faces were 38 to 43% off, against a mark of 35%, though about 89% had the right sign.", "results": {"r²SCAN": {"ballistic_conductance_along": {"[11-20]": {"in_quanta_of_2e2_over_h_per_nm_of_width": 18.3, "per_area_of_the_cross_section_per_fOhm_m2": 1.33, "the_bulk's_per_fOhm_m2": 1.46, "over_the_bulk's": 0.912, "over_the_bare_film's": 0.753, "quanta_with_the_chemical_potential_shifted_by_eV": {"-0.2": 17.2, "-0.1": 18.0, "+0.1": 19.3, "+0.2": 19.8}, "conductivity_over_the_bulk's_if_all_states_had_one_lifetime": 0.633}, "[1-100]": {"in_quanta_of_2e2_over_h_per_nm_of_width": 19.7, "per_area_of_the_cross_section_per_fOhm_m2": 1.43, "the_bulk's_per_fOhm_m2": 1.41, "over_the_bulk's": 1.02, "over_the_bare_film's": 0.823, "quanta_with_the_chemical_potential_shifted_by_eV": {"-0.2": 17.9, "-0.1": 19.3, "+0.1": 20.4, "+0.2": 21.0}, "conductivity_over_the_bulk's_if_all_states_had_one_lifetime": 0.743}}, "density_of_states_at_the_chemical_potential_per_eV_and_atom_of_the_conductor": 1.07, "the_bulk's_density_of_states": 0.771, "mean_of_the_two_faces'_work_functions_eV": 5.03, "adsorption_energy_eV_per_atom": -1.79}, "PBEsol": {"lengths_scaled_by": 0.9942, "ballistic_conductance_along": {"[11-20]": {"in_quanta_of_2e2_over_h_per_nm_of_width": 18.4, "per_area_of_the_cross_section_per_fOhm_m2": 1.35, "the_bulk's_per_fOhm_m2": 1.47, "over_the_bulk's": 0.917, "over_the_bare_film's": 0.745, "quanta_with_the_chemical_potential_shifted_by_eV": {"-0.2": 17.0, "-0.1": 18.1, "+0.1": 19.4, "+0.2": 19.9}, "conductivity_over_the_bulk's_if_all_states_had_one_lifetime": 0.632}, "[1-100]": {"in_quanta_of_2e2_over_h_per_nm_of_width": 19.8, "per_area_of_the_cross_section_per_fOhm_m2": 1.45, "the_bulk's_per_fOhm_m2": 1.42, "over_the_bulk's": 1.02, "over_the_bare_film's": 0.815, "quanta_with_the_chemical_potential_shifted_by_eV": {"-0.2": 17.8, "-0.1": 19.4, "+0.1": 20.5, "+0.2": 21.2}, "conductivity_over_the_bulk's_if_all_states_had_one_lifetime": 0.745}}, "density_of_states_at_the_chemical_potential_per_eV_and_atom_of_the_conductor": 1.09, "the_bulk's_density_of_states": 0.777, "mean_of_the_two_faces'_work_functions_eV": 5.02, "adsorption_energy_eV_per_atom": -1.86}, "RPBE": {"lengths_scaled_by": 1.0099, "ballistic_conductance_along": {"[11-20]": {"in_quanta_of_2e2_over_h_per_nm_of_width": 18.4, "per_area_of_the_cross_section_per_fOhm_m2": 1.32, "the_bulk's_per_fOhm_m2": 1.43, "over_the_bulk's": 0.92, "over_the_bare_film's": 0.759, "quanta_with_the_chemical_potential_shifted_by_eV": {"-0.2": 16.8, "-0.1": 17.8, "+0.1": 19.4, "+0.2": 19.7}, "conductivity_over_the_bulk's_if_all_states_had_one_lifetime": 0.635}, "[1-100]": {"in_quanta_of_2e2_over_h_per_nm_of_width": 19.6, "per_area_of_the_cross_section_per_fOhm_m2": 1.41, "the_bulk's_per_fOhm_m2": 1.38, "over_the_bulk's": 1.02, "over_the_bare_film's": 0.827, "quanta_with_the_chemical_potential_shifted_by_eV": {"-0.2": 17.5, "-0.1": 19.0, "+0.1": 20.4, "+0.2": 21.0}, "conductivity_over_the_bulk's_if_all_states_had_one_lifetime": 0.743}}, "density_of_states_at_the_chemical_potential_per_eV_and_atom_of_the_conductor": 1.19, "the_bulk's_density_of_states": 0.845, "mean_of_the_two_faces'_work_functions_eV": 4.86, "adsorption_energy_eV_per_atom": -1.31}}, "agreement_on_the_conductance_per_area": {"[11-20]": {"range_across_methods_as_percent_of_their_mean": 2, "it_is": "below the bulk's in every method"}, "[1-100]": {"range_across_methods_as_percent_of_their_mean": 3, "it_is": "within 3% of the bulk's in at least one method"}}, "inside_the_film": {"about": "In r²SCAN. The shares of the conductance along [11-20] weigh each state by its projections on the atoms' spheres, which favour d orbitals.", "layers": 5, "spacings_of_the_top_layers_in_the_bulk_and_here_A": [[2.132, 2.056], [2.132, 2.158], [2.132, 2.148]], "the_cover": {"atoms_per_nm2": 7.9, "height_over_the_conductor's_highest_atom_A": 1.94, "bonds_within_1.25_times_its_shortest_A": {"Ru": [2.4, 2.56, 2.56]}, "percent_of_the_conductance": 1.7}, "percent_of_the_conductance_by_layer_from_the_top": [["Ru2", 24.0], ["Ru2", 14.8], ["Ru2", 16.4], ["Ru2", 18.4], ["Ru2", 24.8]]}, "structure_in_r²SCAN": {"repeat_A": [[4.063, 2.3458, 0.0], [-1.3543, 2.3458, 0.0]], "currents'_directions": {"[11-20]": [1.0, 0.0, 0.0], "[1-100]": [0.0, -1.0, 0.0]}, "atoms_A": [["Ru", 1.471, 0.849, 7.572], ["Ru", 2.828, 1.632, 9.621], ["Ru", 1.474, 0.851, 11.77], ["Ru", 2.83, 1.634, 13.924], ["Ru", 1.462, 0.843, 15.971], ["Ru", 2.829, 3.197, 7.56], ["Ru", 4.178, 3.976, 9.61], ["Ru", 2.823, 3.193, 11.757], ["Ru", 4.181, 3.977, 13.918], ["Ru", 2.809, 3.185, 15.983], ["Cl", 0.256, 0.147, 17.925]]}, "notes_on_the_results": {"doubts": ["Cl atoms this close in their rows probably repel one another, so they bind more weakly than in a sparser cover, and their overlap may be much of the change in conductance."]}, "run_times": ["r²SCAN relaxation of a bulk crystal, in VASP, 2 runs (2 atoms): 24 to 67 s each on 16 vCPUs (AMD EPYC).", "r²SCAN bands of a bulk crystal, in VASP (2 atoms): 178 s on 16 vCPUs (AMD EPYC).", "PBEsol relaxation of a bulk crystal, in VASP, 2 runs (2 atoms): 9 to 29 s each on 16 vCPUs (AMD EPYC).", "PBEsol bands of a bulk crystal, in VASP (2 atoms): 74 s on 16 vCPUs (AMD EPYC).", "RPBE relaxation of a bulk crystal, in VASP, 2 runs (2 atoms): 18 to 44 s each on 16 vCPUs (AMD EPYC, Intel Xeon).", "RPBE bands of a bulk crystal, in VASP (2 atoms): 67 s on 16 vCPUs (AMD EPYC).", "PBEsol relaxation of a film, in VASP, 10 runs (5 to 11 atoms): 49 to 2,069 s each on 16 vCPUs (AMD EPYC, Intel Xeon).", "r²SCAN relaxation of a film, in VASP, 3 runs (5 to 11 atoms): 162 to 793 s each on 16 vCPUs (AMD EPYC).", "r²SCAN single point of a film, in VASP, 7 runs (5 to 11 atoms): 166 to 998 s each on 16 vCPUs (AMD EPYC, Intel Xeon).", "r²SCAN bands of a film, in VASP, 2 runs (5 to 11 atoms): 1,468 to 11,875 s each on 16 vCPUs (AMD EPYC, Intel Xeon).", "r²SCAN single point of a bulk crystal, in VASP (2 atoms): 41 s on 16 vCPUs (AMD EPYC).", "PBEsol bands of a film, in VASP, 2 runs (5 to 11 atoms): 755 to 3,757 s each on 16 vCPUs (AMD EPYC).", "PBEsol single point of a bulk crystal, in VASP (2 atoms): 17 s on 16 vCPUs (AMD EPYC).", "RPBE bands of a film, in VASP, 2 runs (5 to 11 atoms): 357 to 5,116 s each on 16 vCPUs (AMD EPYC).", "RPBE single point of a bulk crystal, in VASP (2 atoms): 25 s on 16 vCPUs (Intel Xeon).", "r²SCAN relaxation of a molecule, in VASP, 2 runs (2 atoms): 20 to 36 s each on 16 vCPUs (Intel Xeon).", "r²SCAN single point of a molecule, in VASP (2 atoms): 18 s on 16 vCPUs (AMD EPYC).", "PBEsol single point of a film, in VASP (5 atoms): 108 s on 16 vCPUs (Intel Xeon).", "PBEsol relaxation of a molecule, in VASP, 2 runs (2 atoms): 10 to 11 s each on 16 vCPUs (Intel Xeon).", "PBEsol single point of a molecule, in VASP (2 atoms): 6 s on 16 vCPUs (Intel Xeon).", "RPBE single point of a film, in VASP (5 atoms): 197 s on 16 vCPUs (Intel Xeon).", "RPBE relaxation of a molecule, in VASP, 2 runs (2 atoms): 8 to 14 s each on 16 vCPUs (AMD EPYC).", "RPBE single point of a molecule, in VASP (2 atoms): 9 s on 16 vCPUs (AMD EPYC)."]}